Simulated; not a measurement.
{"formula": "InAlP2", "space_group": "P-4m2", "property": "point defect", "of": {"defect": "Cr on In's site"}, "method": {"name": "HSE06 supercell at one k-point, with the atoms relaxed from where r²SCAN left them after a search in PBEsol, and corrected for its size, with r²SCAN's changes of energy in a larger supercell of 96 atoms", "program": "VASP 6.6.1, with our DFT code for the band gap and the permittivities, and pydefect 0.10.1 for the correction", "known_error": "Twelve levels of V to Ni in five semiconductors, none an oxide or halide, lay 0.2 eV too near the valence band on average and up to 0.75; those tests had no larger supercell and no relaxation in the hybrid."}, "notes": ["Only the nearest neighbours are listed, so longer bonds may be left out.", "The remaining notes are on the crystal's structure and ground state.", "The gap in r²SCAN is typically 20 to 30% too narrow, by our tests."], "caution": "Some of these results are doubtful; see the notes after them.", "structure": {"cell": {"a": 4.017, "c": 5.693}, "sites": [["In", "1a", 0, 0, 0], ["Al", "1c", 0.5, 0.5, 0.5], ["P", "2g", 0, 0.5, 0.2725]], "relaxed_in": "r²SCAN", "starting_structure": "a calculated one, made by putting other elements into a structure from the Materials Project or the Crystallography Open Database and relaxing it with the learned potential PET-OMat"}, "values": {"host_band_gap_eV": 2.27, "stable_charges": [1, 0, -1, -2], "transition_levels": [{"charges": "+1/0", "above_valence_band_eV": 0.2, "below_conduction_band_eV": 2.07}, {"charges": "0/-1", "above_valence_band_eV": 1.04, "below_conduction_band_eV": 1.23}, {"charges": "-1/-2", "above_valence_band_eV": 2.16, "below_conduction_band_eV": 0.11}], "capture_of_a_carrier": {"charge_before": 0, "captures": "electron", "zero_phonon_line_eV": 1.23, "relaxation_energy_eV": 0.21, "mean_phonon_energy_meV": 38, "huang_rhys_factor": 5.5, "classical_barrier_to_nonradiative_capture_eV": 1.24, "emission_peak_if_radiative_eV": 1.02, "emission_width_at_300_K_eV": 0.27}}, "ground_state": {"method": "r²SCAN", "program": "our DFT code", "energy_above_hull_meV_per_atom": 14, "magnetic_order": "none"}, "notes_on_the_results": {"notes": ["Charges from +3 to −3 were calculated, in a supercell of 48 atoms whose images lie 10.6 Å apart. There, at one mean-value k-point, away from Γ, VASP relaxed 36 defect structures with PBEsol, and then, with r²SCAN, the best at each charge that the defect held. A relaxation stops, often at its first step in the second functional, once it is predicted to gain under 4 meV more in the first or 8 meV in the second, and that gain is counted. One that runs out of steps may have up to 50 meV left. The size correction (after Kumagai and Oba) uses a static permittivity of 10.9.", "VASP then relaxed the perfect cell and six of the defect's structures in HSE06, on the same lattice. The perfect cell's atoms hardly moved. The valence-band top is the perfect cell's highest level, moved by r²SCAN's step from its k-point to the true top, and the gap of 2.3 eV is HSE06's by our DFT code.", "With r²SCAN, VASP also relaxed the states that are stable or nearly so in a larger supercell, of 96 atoms whose images lie 13.9 Å apart, and corrected them likewise. That changed their energies by +0.02 eV at +1, +0.09 eV at 0, +0.03 eV at −1 and −0.05 eV at −2. HSE06 wasn't run in that cell, and its energies at those charges are given the same changes.", "As the Fermi level rises through the gap, the defect's charge goes from +1 to 0, then −1, then −2. (+1/0) lies 0.20 eV above the valence-band top and 2.07 eV below the conduction-band bottom. (0/−1) lies 1.04 eV above the valence-band top and 1.23 eV below the conduction-band bottom. (−1/−2) lies 2.16 eV above the valence-band top and 0.11 eV below the conduction-band bottom.", "Counting from the valence-band top, the study from r²SCAN's energies, in the same gap, has (+1/0) at 0.51 eV; (0/−1) at 1.27 eV; (−1/−2) at 2.11 eV.", "At a charge of +1, with two unpaired electrons and 80% of the atoms' spin on one Cr, it has 4 P at 2.36 Å, where In had 4 P at 2.54 Å. At a charge of 0, with three unpaired electrons and 87% of the atoms' spin on one Cr, it has 4 P at 2.41 Å, where In had 4 P at 2.54 Å. At a charge of −1, with four unpaired electrons and 93% of the atoms' spin on one Cr, it has 4 P at 2.43 to 2.48 Å, where In had 4 P at 2.54 Å. At a charge of −2, with five unpaired electrons and 92% of the atoms' spin on one Cr, it has 4 P at 2.46 Å, where In had 4 P at 2.54 Å.", "In HSE06 some of the charge is in a band at a charge of −3, so that state is left out.", "The defect's own relaxation in HSE06 gained 0.04 eV at +3, 0.02 eV at +1, 0.02 eV at 0, 0.02 eV at −1 and 0.02 eV at −2.", "At a charge of 0 the defect can capture an electron from the conduction-band bottom, which frees 1.23 eV. The atoms then move, by 1.6 amu^½ Å in mass-weighted distance, and give 0.21 eV to phonons, so the emission peaks at 1.02 eV. Of that relaxation, 0.06 eV is the correction for the cell's size, mostly for the ions' polarisation beyond it. The motion and its forces are only those within the cell. By the forces that set off that motion, the phonons' mean energy is 38 meV, and so the Huang–Rhys factor is 5.5. That makes the band 0.21 eV wide at half its height in the cold, and 0.27 eV at 300 K. The two states' parabolas cross 1.2 eV up, which is the classical barrier to capture without light. Any error in HSE06's gap passes into these energies. Stiff modes rule the phonons' mean energy, so the Huang–Rhys factor is a lower bound. This isn't the light of a transition within Cr's own d or f shells, which wasn't calculated. In our one test, HSE06 put the emission of C in GaN 0.6 eV too low.", "Where Cr has a partly filled d or f shell, its levels are less sure, since its starting structures and spins are r²SCAN's, and a hybrid too can misplace such a shell. That near the conduction-band bottom, and at so high a charge, (−1/−2) may not lie in the gap at all, given the error of the correction for the cell's size.", "The remaining notes are on the crystal's structure and ground state.", "Another structure of this formula, one from Alexandria in space group I-42d, lies 14 meV per atom below the crystal."]}, "run_times": {"this_property": ["Our DFT code, r²SCAN single point (4 atoms, 96 k-points): 8 s on 4 vCPUs (Intel Xeon Platinum 8259CL).", "Our DFT code, HSE06 single point with band energies (4 atoms, 108 k-points, bands at 2 k-points): 9 s on 16 vCPUs (AMD EPYC).", "Our DFT code, r²SCAN single point with band energies (4 atoms, 245 k-points, bands at 4 k-points): 7 s on 4 vCPUs (AMD EPYC 7R43).", "Our DFT code, r²SCAN DFPT Γ-point phonons, permittivity and Born charges with their ground state (4 atoms, 150 k-points, 700-point k-mesh for the density and further k-points of its own for the field's response): 51 s on 4 vCPUs (Intel Xeon).", "pydefect, finite-size charge corrections, 48 runs: 1 to 3 s each on 4 vCPUs, summing to 98 s.", "Its runs, timed or not, include those on the perfect crystal, and the semilocal search for the defect's structures."]}}